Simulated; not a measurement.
{"formula": "ScCrB4", "space_group": "Pbam", "property": "magnetic ground state among collinear orders", "method": {"name": "r²SCAN", "program": "dft", "known_error": "On metals of V to Ni other than oxides and halides in our tests, it told rightly whether a magnet has a net moment or is an antiferromagnet in 82 of 96, made strong magnets' net moments 14% too large on average, and gave moments to 13 of 22 that have no magnetic order. Its competing phases and elements may have used any of our builds. Put on one zero, their energies agreed within 0.13 meV per atom in nine of ten, but about one magnetic run in fifty ended in another state."}, "notes": ["The moments are spins alone, and a site's is that within a sphere whose radius is about 0.4 of its atom's shortest bond.", "Plain r²SCAN's moments in the antiferromagnetic metals that we tested were about right where the measured ones are large, but 1 to 2 μB too high where those are about 2 μB or less. Plain r²SCAN also gives moments, small or large, to many metals that have no magnetic order."], "caution": "Some of these results are doubtful; see the notes after them.", "structure": {"cell": {"a": 5.806, "b": 11.205, "c": 3.312}, "sites": [["Sc", "4g", 0.1259, 0.1507, 0], ["Cr", "4g", 0.1289, 0.4166, 0], ["B", "4h", 0.0217, 0.6944, 0.5], ["B", "4h", 0.1158, 0.5487, 0.5], ["B", "4h", 0.1334, 0.9682, 0.5], ["B", "4h", 0.2111, 0.8141, 0.5]], "relaxed_in": "r²SCAN", "starting_structure": "a calculated one from the Open Quantum Materials Database"}, "values": {"magnetic_order": "antiferromagnetic", "kind_of_order_is_decided_in_this_method": true, "net_moment_μB_per_formula_unit": 0.0, "site_moments_μB": {"Cr": [1.43, -1.43]}, "list_of_orders": [{"order": "the ground state's order (spins opposed in all of the Cr–Cr pairs at 2.38 Å, none at 3.29 Å, all at 4.70 Å and all at 4.73 Å)", "energy_meV_per_magnetic_atom": -162}, {"order": "spins opposed in all of the Cr–Cr pairs at 2.38 Å, none at 3.29 Å, all at 4.70 Å and none at 4.73 Å", "energy_meV_per_magnetic_atom": -122}, {"order": "spins opposed in all of the Cr–Cr pairs at 2.38 Å, none at 3.29 Å, none at 4.70 Å and half at 4.73 Å", "energy_meV_per_magnetic_atom": -116}, {"order": "spins opposed in half of the Cr–Cr pairs at 2.38 Å, none at 3.29 Å, half at 4.70 Å and half at 4.73 Å (0.5 to 1.3 μB on Cr)", "energy_meV_per_magnetic_atom": -73}, {"order": "parallel spins (0.7 μB on Cr)", "energy_meV_per_magnetic_atom": 0}]}, "ground_state": {"method": "r²SCAN", "program": "dft", "energy_above_hull_meV_per_atom": 0}, "notes_on_the_results": {"notes": ["By their coarse meshes of k-points, the list's energies can be several meV off.", "Spins are opposed in all of the Cr–Cr pairs at 2.40 Å and in none at 3.31 Å. The spins form alternating (010) layers, 1.9 to 3.7 Å apart.", "This is the lowest state found from 20 collinear starts. The list's distances and energies, per Cr, are from rougher runs with fewer k-points, on the structure relaxed from parallel spins. With the two compared states relaxed and with the full k-points, this state lies 167 meV per Cr below parallel spins. The list leaves out further states, from −18.6 up."]}}